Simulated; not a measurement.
{"formula": "FeCrO4F", "space_group": "C2/c", "property": "infrared spectrum", "method": {"name": "r²SCAN+U (U = 2.5 eV on Fe and 1 eV on Cr), from the harmonic vibrations at Γ and the Born charges, with those charges from Berry phases, and with the electronic permittivity in HSE06", "program": "dft", "known_error": "In our tests of r²SCAN on 200 measured infrared and Raman lines of 41 crystals, half of the frequencies were within 1.6% and nine in ten within 7%, soft ones worst, but no intensity was compared with a measurement; none of those tests was on a magnet."}, "notes": ["In our tests HSE06's electronic permittivity was 5% below the measured one in MnO, and 7 to 25% below PBEsol+U's in four oxides.", "By symmetry, the optical modes are 8Ag + 10Bg, seen in Raman spectra alone; and 10Au + 11Bu, seen in infrared spectra alone.", "Only a few kinds of bond are examined in naming a mode's motion, so it may also stretch others.", "The magnetic order has less symmetry than the atoms, and the modes are averaged over its domains, so any splitting that it causes is left out.", "The lines are at their harmonic, transverse frequencies. Stability away from Γ wasn't calculated. Intensities are areas, averaged over directions and for a mole of the formula as it's written. A relative one has the largest as 100, and is null where symmetry forbids the line. Brackets give the direction of the field that is absorbed. Only the main shares of the kinetic energy are given.", "The remaining notes are on the crystal's structure and ground state.", "In our tests on oxides, the gap in r²SCAN with a U missed measured ones by 0.5 eV on average, and was about as often too wide as too narrow.", "r²SCAN+U can choose the wrong magnetic order, or give one to a crystal that really has none."], "caution": "Some of these results are doubtful; see the notes after them.", "structure": {"cell": {"a": 7.65, "b": 7.434, "c": 7.507, "beta": 119.99}, "sites": [["Fe", "4a", 0, 0, 0], ["Cr", "4e", 0, 0.3853, 0.25], ["O", "8f", 0.0124, 0.2562, 0.4327], ["O", "8f", 0.2019, 0.4875, 0.8434], ["F", "4e", 0, 0.9299, 0.25]], "relaxed_in": "r²SCAN+U (U = 2.5 eV on Fe and 1 eV on Cr)", "starting_structure": "a calculated one from the Open Quantum Materials Database"}, "values": {"infrared_active_lines": 21, "strongest_line_cm-1": 890, "its_intensity_km_per_mol": 2029, "total_intensity_km_per_mol": 7498, "highest_polar_longitudinal_frequency_cm-1": 1036, "lines": [{"frequency_cm-1": 73, "symmetry": "Bg", "relative_intensity": null, "raman_active": true, "kinetic_energy": "O 71%, Cr 19%"}, {"frequency_cm-1": 97, "symmetry": "Bg", "relative_intensity": null, "raman_active": true, "kinetic_energy": "O 51%, Cr 26%, F 23%", "motion": "shifts CrO₄ groups"}, {"frequency_cm-1": 116, "symmetry": "Bu (⊥ b)", "relative_intensity": 0, "raman_active": false, "kinetic_energy": "Fe 53%, O 38%"}, {"frequency_cm-1": 135, "symmetry": "Au (∥ b)", "relative_intensity": 0, "raman_active": false, "kinetic_energy": "O 91%", "motion": "turns CrO₄ groups"}, {"frequency_cm-1": 142, "symmetry": "Ag", "relative_intensity": null, "raman_active": true, "kinetic_energy": "O 98%", "motion": "turns CrO₄ groups"}, {"frequency_cm-1": 155, "symmetry": "Bu (⊥ b)", "relative_intensity": 0, "raman_active": false, "kinetic_energy": "O 47%, F 37%"}, {"frequency_cm-1": 159, "symmetry": "Bg", "relative_intensity": null, "raman_active": true, "kinetic_energy": "O 56%, F 22%, Cr 22%"}, {"frequency_cm-1": 167, "symmetry": "Bu (⊥ b)", "relative_intensity": 6, "raman_active": false, "kinetic_energy": "Fe 47%, O 35%"}, {"frequency_cm-1": 194, "symmetry": "Ag", "relative_intensity": null, "raman_active": true, "kinetic_energy": "O 48%, Cr 47%", "motion": "shifts CrO₄ groups"}, {"frequency_cm-1": 198, "symmetry": "Bu (⊥ b)", "relative_intensity": 22, "raman_active": false, "kinetic_energy": "F 47%, Fe 34%, O 19%"}, {"frequency_cm-1": 200, "symmetry": "Au (∥ b)", "relative_intensity": 0, "raman_active": false, "kinetic_energy": "F 57%, Fe 17%, O 17%"}, {"frequency_cm-1": 211, "symmetry": "Au (∥ b)", "relative_intensity": 14, "raman_active": false, "kinetic_energy": "Fe 83%"}, {"frequency_cm-1": 241, "symmetry": "Ag", "relative_intensity": null, "raman_active": true, "kinetic_energy": "F 90%"}, {"frequency_cm-1": 246, "symmetry": "Bg", "relative_intensity": null, "raman_active": true, "kinetic_energy": "O 53%, F 44%"}, {"frequency_cm-1": 249, "symmetry": "Bu (⊥ b)", "relative_intensity": 12, "raman_active": false, "kinetic_energy": "O 58%, Fe 40%"}, {"frequency_cm-1": 281, "symmetry": "Bg", "relative_intensity": null, "raman_active": true, "kinetic_energy": "O 69%, Cr 24%"}, {"frequency_cm-1": 288, "symmetry": "Au (∥ b)", "relative_intensity": 11, "raman_active": false, "kinetic_energy": "Fe 58%, O 21%, Cr 16%"}, {"frequency_cm-1": 332, "symmetry": "Bu (⊥ b)", "relative_intensity": 33, "raman_active": false, "kinetic_energy": "O 63%, Fe 31%", "motion": "stretches Fe–O"}, {"frequency_cm-1": 341, "symmetry": "Au (∥ b)", "relative_intensity": 0, "raman_active": false, "kinetic_energy": "O 82%", "motion": "bends CrO₄ groups"}, {"frequency_cm-1": 342, "symmetry": "Ag", "relative_intensity": null, "raman_active": true, "kinetic_energy": "O 98%", "motion": "bends CrO₄ groups"}, {"frequency_cm-1": 376, "symmetry": "Bu (⊥ b)", "relative_intensity": 1, "raman_active": false, "kinetic_energy": "O 69%, Cr 28%", "motion": "bends CrO₄ groups"}, {"frequency_cm-1": 379, "symmetry": "Au (∥ b)", "relative_intensity": 0, "raman_active": false, "kinetic_energy": "Fe 73%"}, {"frequency_cm-1": 393, "symmetry": "Ag", "relative_intensity": null, "raman_active": true, "kinetic_energy": "O 98%", "motion": "bends CrO₄ groups"}, {"frequency_cm-1": 402, "symmetry": "Bg", "relative_intensity": null, "raman_active": true, "kinetic_energy": "O 80%, Cr 17%", "motion": "bends CrO₄ groups"}, {"frequency_cm-1": 413, "symmetry": "Bg", "relative_intensity": null, "raman_active": true, "kinetic_energy": "O 69%, F 19%", "motion": "bends CrO₄ groups"}, {"frequency_cm-1": 413, "symmetry": "Au (∥ b)", "relative_intensity": 9, "raman_active": false, "kinetic_energy": "O 86%", "motion": "bends CrO₄ groups"}, {"frequency_cm-1": 418, "symmetry": "Bu (⊥ b)", "relative_intensity": 0, "raman_active": false, "kinetic_energy": "O 67%, Cr 21%", "motion": "bends CrO₄ groups"}, {"frequency_cm-1": 432, "symmetry": "Ag", "relative_intensity": null, "raman_active": true, "kinetic_energy": "O 88%", "motion": "bends CrO₄ groups"}, {"frequency_cm-1": 444, "symmetry": "Au (∥ b)", "relative_intensity": 3, "raman_active": false, "kinetic_energy": "O 80%", "motion": "bends CrO₄ groups"}, {"frequency_cm-1": 470, "symmetry": "Bu (⊥ b)", "relative_intensity": 26, "raman_active": false, "kinetic_energy": "F 80%", "motion": "stretches Fe–F"}, {"frequency_cm-1": 487, "symmetry": "Bg", "relative_intensity": null, "raman_active": true, "kinetic_energy": "F 70%, O 16%", "motion": "stretches Fe–F"}, {"frequency_cm-1": 865, "symmetry": "Bg", "relative_intensity": null, "raman_active": true, "kinetic_energy": "O 65%, Cr 35%", "motion": "stretches Cr–O antisymmetrically"}, {"frequency_cm-1": 869, "symmetry": "Ag", "relative_intensity": null, "raman_active": true, "kinetic_energy": "O 65%, Cr 35%", "motion": "stretches Cr–O antisymmetrically"}, {"frequency_cm-1": 877, "symmetry": "Bu (⊥ b)", "relative_intensity": 58, "raman_active": false, "kinetic_energy": "O 67%, Cr 32%", "motion": "stretches Cr–O antisymmetrically"}, {"frequency_cm-1": 888, "symmetry": "Au (∥ b)", "relative_intensity": 69, "raman_active": false, "kinetic_energy": "O 65%, Cr 34%", "motion": "stretches Cr–O antisymmetrically"}, {"frequency_cm-1": 890, "symmetry": "Bu (⊥ b)", "relative_intensity": 100, "raman_active": false, "kinetic_energy": "O 65%, Cr 34%", "motion": "stretches Cr–O antisymmetrically"}, {"frequency_cm-1": 944, "symmetry": "Au (∥ b)", "relative_intensity": 5, "raman_active": false, "kinetic_energy": "O 98%", "motion": "stretches Cr–O symmetrically"}, {"frequency_cm-1": 949, "symmetry": "Ag", "relative_intensity": null, "raman_active": true, "kinetic_energy": "O 100%", "motion": "stretches Cr–O symmetrically"}, {"frequency_cm-1": 983, "symmetry": "Bg", "relative_intensity": null, "raman_active": true, "kinetic_energy": "O 70%, Cr 28%", "motion": "stretches Cr–O antisymmetrically"}]}, "ground_state": {"method": "r²SCAN+U", "program": "dft", "energy_above_hull_meV_per_atom": 0, "magnetic_order": "antiferromagnetic"}, "notes_on_the_results": {"notes": ["Those differ slightly, which adds to the error of any difference between the runs, and can by itself fail a check.", "The Born charges, as means over directions and each element's atoms, are 4.75 for Fe, 4.07 for Cr, −1.84 for O and −1.45 for F. A line's dipole needn't follow from the mean Born charges, since their principal values run from 2.97 to 6.32 for Fe, from −4.77 to −0.49 for O and from −2.54 to −0.84 for F.", "The remaining notes are on the crystal's structure and ground state.", "The crystal's relaxation began in space group P-1 with 14 atoms in the primitive cell, and ended within 0.03 Å of the higher symmetry of space group C2/c."]}, "run_times": {"this_property": ["r²SCAN+U finite-difference Γ-point phonons with their ground state (28 atoms, 48 k-points, spin-polarised): 39 min on 16 vCPUs (Intel Xeon).", "r²SCAN+U single point with Berry-phase polarisation (28 atoms, 4×4×4 k-mesh, spin-polarised): 3.1 min on 16 vCPUs (Intel Xeon).", "r²SCAN+U single point with Berry-phase polarisation, 42 runs (28 atoms, 4×4×4 k-mesh, spin-polarised): 36 to 82 s each on 16 vCPUs (Intel Xeon), summing to 38 min.", "HSE06 single point (28 atoms, 18 k-points, spin-polarised): 61 s on 16 vCPUs (Intel Xeon).", "HSE06 DFPT permittivity and Born charges with their ground state (28 atoms, 18 k-points, further k-points of its own for the field's response, spin-polarised): 17 min on 32 vCPUs (Intel Xeon).", "Together these used 30 vCPU-hours."]}}